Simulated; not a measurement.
{"formula": "ZnHfN2", "space_group": "I4_1/amd", "property": "orbital make-up of the electronic states", "method": {"name": "r²SCAN, with Löwdin's projections of the states", "program": "our DFT code", "known_error": "In our tests on 61 crystals, our DFT code and VASP agreed within 0.05 eV on a centre and 1 point on a share nine times in ten, but another choice of orbitals often changes a share by 10 to 60% of itself, and typically moves a centre by 0.1 eV, or by 0.3 for an early metal's d and 0.7 for a metal's p."}, "notes": ["Our DFT code projects the states on free atoms' orbitals, made orthogonal by Löwdin's method, and our own script averages over energy, so counts and shares are approximate.", "A shell's centre is the mean energy of the middle 80% of its filled states, over all its element's atoms, and its marks are the means around their 10% and 90% points. Its count includes its share of the bonds, so a formally empty shell has one too.", "What a shell has below the lowest energy that is counted, as in the 2s bands of N, O and F, is left out, so its count can be short.", "In our tests against measurement (in arXiv:1505.05245 and arXiv:2007.11150), r²SCAN put the d states of Zn and Cd 1.6 to 3.2 eV too high.", "Energies are from the valence-band top, and states are counted down to −12 eV, or −17 for Zn 3d. A shell may have gaps between its marks, so its centre is a mean and needn't be a level. Weight in a distant band can pull a mark far out, and the centre too.", "The shares of the highest filled and the lowest empty state are means over any states that are degenerate with them. Those within 0.3 eV can differ, since a flatter band nearby can outweigh that state.", "The rest of the states lies in shells that aren't named, such as most elements' outer s, or in no orbital, as between the atoms. Most metals' empty p shells aren't projected on, so their neighbours' counts and shares take in part of that weight.", "These states are calculated without spin–orbit coupling, which would split Hf 5d.", "The remaining notes are on the crystal's structure and ground state.", "The gap in r²SCAN is typically 20 to 30% too narrow, by our tests."], "values": {"filled_shells": {"Zn 3d": {"electrons_per_atom": 10.0, "centre_eV": -6.82, "lower_mark_eV": -7.2, "upper_mark_eV": -5.6}, "Hf 5d": {"electrons_per_atom": 2.0, "centre_eV": -4.27, "lower_mark_eV": -6.8, "upper_mark_eV": -2.2}, "N 2p": {"electrons_per_atom": 4.4, "centre_eV": -3.3, "lower_mark_eV": -6.3, "upper_mark_eV": -1.1}}, "shares_within_0.3_eV_of_the_valence_band_top_percent": {"N 2p": 83, "Zn 3d": 11, "Hf 5d": 3, "the rest": 3}, "shares_within_0.3_eV_of_the_conduction_band_bottom_percent": {"Hf 5d": 72, "N 2p": 4, "Zn 3d": 2, "the rest": 22}, "shares_of_the_highest_filled_state_percent": {"N 2p": 86, "Zn 3d": 11, "Hf 5d": 1, "the rest": 2}, "shares_of_the_lowest_empty_state_percent": {"Hf 5d": 95, "Zn 3d": 3, "the rest": 1}}, "structure": {"origin_choice": 2, "cell": {"a": 4.351, "c": 9.585}, "sites": [["Zn", "4a", 0, 0.75, 0.125], ["Hf", "4b", 0, 0.25, 0.375], ["N", "8e", 0, 0.25, 0.1445]], "relaxed_in": "r²SCAN", "starting_structure": "a calculated one from the Alexandria database"}, "ground_state": {"method": "r²SCAN", "program": "our DFT code", "energy_above_hull_meV_per_atom": 64, "magnetic_order": "none"}, "notes_on_the_results": {"notes": ["The remaining notes are on the crystal's structure and ground state.", "The crystal lies 64 meV per atom above another structure of this formula, one from the Materials Project in space group P3m1."]}, "run_times": {"this_property": ["Our DFT code, r²SCAN single point with density of states (8 atoms, 7×7×7 k-mesh, 14×14×14 k-mesh for the density of states): 9 s on 16 vCPUs (AMD EPYC)."]}}